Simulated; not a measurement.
{"formula": "VWO4", "space_group": "Cmmm", "property": "surface energy and work function", "of": {"face": "(0 1 0)", "termination": "O, with VWO2 at 1.40 Å beneath it as cut"}, "method": {"name": "r²SCAN on a slab", "program": "dft", "known_error": "In our r²SCAN tests on four faces of Fe and Ni, work functions were 0.25 to 1.0 eV too low, and Fe's mean surface energy matched measurement; other magnets' are untested."}, "notes": ["The slab was started in the crystal's magnetic order, and no other was tried at the face.", "The surface stress is rough: in our test on one face of a metal, it went from 0.8 to 1.9 N/m with the mesh and the thickness.", "The moments are sizes, for each element's outermost atoms, however deep those lie. Each is within a sphere whose radius is about 0.4 of its atom's shortest bond, so a change in that bond at the face changes the value by that alone.", "The cut breaks 10.6 V–O (1.99 Å) bonds per nm², for the two new faces together.", "In r²SCAN+U (U = 1 eV on V and 3 eV on W) the crystal has a gap of 0.27 eV. Here it's relaxed and cut without the U, which our slabs keep only for closed shells, or for magnets with a clear gap. The slab's d or f electrons may still have settled in other orbitals than the crystal's, which isn't checked directly.", "The slab's atoms weren't shaken in DFT, so any distortion that orders the orbitals at the face may have been missed. In our tests with a U on six faces whose ions have a choice of orbitals, shaking lowered two surface energies, by 12 and 23%.", "The slab is bare and stoichiometric. A learned potential (PET-OMat) chose its cut and starting positions, from which r²SCAN relaxed it. A reconstruction may have been missed, and no other thickness was tried.", "The values leave out spin–orbit coupling.", "The remaining notes are on the crystal's structure and ground state.", "Without a U, r²SCAN can turn an insulating oxide or halide with moments into a metal.", "r²SCAN can give a metal moments that are too large, or that the real one lacks, and can choose the wrong order."], "caution": "The crystal's structure or ground state is in some doubt; see the notes after the results.", "structure": {"cell": {"a": 6.582, "b": 6.794, "c": 2.857}, "sites": [["V", "2a", 0, 0, 0], ["W", "2c", 0.5, 0, 0.5], ["O", "4h", 0.2096, 0, 0.5], ["O", "4i", 0, 0.2936, 0]], "relaxed_in": "r²SCAN", "starting_structure": "a guess, made by putting other elements into another crystal's structure, and relaxing or resizing it with learned potentials", "slab": {"atoms": 24, "thickness_A": 13.6, "surface_cell": {"a": 2.86, "b": 6.58, "gamma": 90.0}}}, "values": {"surface_energy_J_per_m2": 0.92, "work_function_eV": 4.9, "tensile_surface_stress_averaged_over_directions_N_per_m": -0.4, "outer_atoms_move_out_from_slab_middle_A": {"O": 0.0}, "moment_within_spheres_of_topmost_atoms_μB": {"V": 1.51}, "their_moment_within_spheres_in_the_crystal_μB": {"V": 1.5}}, "ground_state": {"method": "r²SCAN", "program": "dft", "energy_above_hull_meV_per_atom": 38, "magnetic_order": "ferromagnetic", "kind_of_order_is_decided_in_this_method": false}, "notes_on_the_results": {"notes": ["The remaining notes are on the crystal's structure and ground state.", "The crystal lies 38 meV per atom above another structure of this formula, one from our own calculations in space group C2/m.", "The magnetic order is undecided, since the lowest states are too close to rank with confidence."]}, "run_times": {"this_property": ["The learned potential PET-OMat, first guess at the structure, which DFT may not use (6 atoms): 17 s on 4 vCPUs (AMD EPYC).", "The learned potential PET-OMat, screening and relaxations of candidate slabs, 3 runs (at most 96 atoms): from 39 s (1 face) to 3.5 min (13 faces) on 16 vCPUs, summing to 5.2 min.", "r²SCAN relaxation in a fixed cell, 4 runs (spin-polarised, cell with vacuum): from 36 s (18 atoms, 104 k-points, 6 steps) to 5.5 min (48 atoms, 42 k-points, 14 steps) on 16 vCPUs (AMD EPYC), summing to 9.5 min.", "r²SCAN single point, 8 runs (spin-polarised): from 19 s (6 atoms, 3,192 k-points) to 2.5 min (48 atoms, 80 k-points, cell with vacuum) on 16 vCPUs, summing to 7.2 min.", "Together these used 5.9 vCPU-hours.", "These runs were for 4 cuts of its faces together."]}}